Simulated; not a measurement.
{"property": "structure and energy of a dislocation's core", "host": "Al", "host_structure": "fcc", "dislocation": "Lomer edge dislocation", "burgers_vector": "1/2⟨110⟩, 2.84 Å long", "line": "⟨110⟩", "glide_plane": "{001}", "form": "compact", "series": "The Lomer edge dislocation by host and by form, and the dislocations of Al.", "cell": "A periodic cell of 645 atoms, 2.8 Å long along the line, has two straight dislocations of opposite sign. Each lies 42 Å from the nearest other, and the cell was strained to cancel its mean normal stresses across the line, which leaves shear stresses of up to 0.0 GPa.", "method": "Plane-wave PAW DFT, at 0 K, with no vibrations or spin–orbit coupling. Every run has a cutoff of 330 eV (the middle of its fade, and below the program's default for many elements) and Gaussian smearing of 0.25 eV. PBEsol relaxed the structures, at its own lattice. The values in r²SCAN and RPBE are single points on those, scaled to each one's own volume. Each supercell's energy follows the DFT code's search for lower electronic states, magnetic ones included. Forces are under 0.005 eV/Å on a 1×1×6 k-mesh that is shifted by a quarter step. The final energies are on eighteen shifted meshes, of 1×1×8 in PBEsol, r²SCAN and RPBE. Their mean stands for one with 3×3 points across the line, and four times as many along it as each has.", "search": "Classical potentials, fitted to other crystals of this sort or to this one, relaxed 120 starts from elasticity, some after heating. DFT relaxed 3 of their lowest results. Only neutral cells of this period were tried.", "definition": "Energies are for each Å of one dislocation, as the mean of the two. The excess is over the same atoms in the perfect crystal, and depends on this cell. The core's energy is that less the array's anisotropic elastic energy, such that a lone dipole of width d along x has 2 E_core + 2 K ln(d/b). So it depends on the choice of b as the core's radius. The excess volume is the cell's over the crystal's for the same atoms, at the crystal's length along the line. It includes the change that would cancel the final meshes' mean normal stresses across the line, by linear elasticity. Forms are compared by the core's energy, with PBEsol's elastic energies in every method.", "known_errors": "Three cores were compared with electron micrographs, within a check that failed on semiconductors. r²SCAN makes Al's Lomer core compact, as seen. In PBEsol, Ti's prismatic edge is 7% too narrow, and the partials of Al's 60° dislocation are 24% too far apart (18–36% by other fits, with 30% allowed). Energies, bond lengths and all other cores, including every bcc one, are unchecked. In 24 cores of bcc metals, a cell with about a third fewer atoms changed the core's energy by 0.02 eV/Å (4%) on average. Those tests of size had coarser k-meshes. The structure and its widths are from the relaxation's coarse mesh. In 58 tests of r²SCAN, PBEsol and RPBE on small cells, these settings gave forces within 0.5% of those at 600 eV with the default cores.", "doubts": ["Some of these results are doubtful; see the notes after them."], "excess_energy_eV_per_ang": {"PBEsol": 0.692, "r²SCAN": 0.829, "RPBE": 0.627}, "in_PBEsol": {"core_energy_eV_per_ang": 0.197, "elastic_energy_eV_per_ang": 0.495, "prefactor_K_eV_per_ang": 0.199, "crystal": {"lattice_ang": {"a": 4.015}, "stiffness_GPa": {"C11": 119, "C12": 64, "C44": 37}}}, "forms": {"energy_over_PBEsol's_lowest_form_eV_per_ang": {"compact": {"PBEsol": 0.0, "r²SCAN": 0.0, "RPBE": 0.0}, "a second compact form, centred on atoms": {"PBEsol": 0.035, "r²SCAN": 0.037, "RPBE": 0.027}}, "agreement": "No method puts another form more than 0.005 eV/Å below PBEsol's lowest.", "starts_that_gave_no_form_of_their_own": {"split into a Lomer–Cottrell lock": "It became like the form: compact."}}, "structure_in_PBEsol": {"about": "z is along the line, and y normal to {001}. The atoms nearest to a core are given as element, x, y and z in Å from its middle, and Löwdin charge in e (less the cell's mean).", "cell_ang": [[61.39, 0.0, 0.0], [1.39, 60.24, 0.0], [0.0, 0.0, 2.84]], "one of the two cores": {"atoms_unlike_the_crystal's_by_common_neighbour_analysis_in_2.84_ang_of_line": {"other": 5}, "least_and_greatest_Voronoi_volume_percent_over_the_crystal's": [-4.1, 14.8], "atoms": ["Al 1.27 -0.64 0.00 -0.05", "Al -1.33 -0.63 0.00 -0.05", "Al 1.94 1.59 1.42 0.01", "Al -2.05 1.58 1.42 0.00", "Al -0.03 -2.69 1.42 0.02", "Al -0.06 3.13 0.00 0.01", "Al 2.69 -2.61 1.42 0.01", "Al -2.75 -2.60 1.42 0.01", "Al 3.92 -0.49 0.00 0.00", "Al -3.99 -0.47 0.00 0.00", "Al 3.28 3.54 0.00 -0.01", "Al 1.36 -4.67 0.00 0.00", "Al -1.42 -4.67 0.00 0.00", "Al -3.37 3.56 0.00 0.00", "Al 4.94 1.62 1.42 0.00", "Al -5.03 1.64 1.42 0.00"]}}, "notes_on_the_results": {"doubts": ["Its shear moduli moved by 10 to 20% between the two finest k-meshes tried, and K and the core's energy rest on them."]}, "run_times": ["PBEsol relaxations of a clean dipole's atoms and cell, in the DFT code, 2 runs (645 atoms): 105 to 115 s each on one H200.", "PBEsol single point of a clean dipole, with a search for lower electronic states, in the DFT code, 18 runs (645 atoms): 86 to 94 s each on one H100.", "r²SCAN single point of a clean dipole, with a search for lower electronic states, in the DFT code, 18 runs (645 atoms): 116 to 132 s each on one H100.", "RPBE single point of a clean dipole, with a search for lower electronic states, in the DFT code, 18 runs (645 atoms): 88 to 97 s each on one H100."]}